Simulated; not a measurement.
{"fragment": "SiOC(CH3)(CHC(CH3)(O))", "formula": "SiC5H7O2", "face": "Ir(211)", "about": "Part of a network of reactions for the thermal atomic layer deposition of Ir on itself. The slab was cut from the crystal at rev-vdW-DF2's lattice (a = 3.859 Å), and is 8.5 Å thick, with its lowest 50% of atoms held. It has (111) terraces three atoms wide, between (100) steps. In rev-vdW-DF2's tests of this slab with Cl, CO and an adatom, a finer k-mesh than the energies' moved an energy of adsorption by up to 0.008 eV (0.4%), a wider cell (where the site was the same) by 0.009 eV (0.5%), and more held layers by 0.02 eV (1.2%), where the percentages are of those energies' mean size.", "method": "Plane-wave PAW DFT. rev-vdW-DF2 made the structures and vibrations, from starts that learned potentials proposed, and r²SCAN+rVV10, optB88-vdW and RPBE are single points on those structures. optB88-vdW is close kin to rev-vdW-DF2, so their agreement shows little, and RPBE has no dispersion, so it binds large fragments too weakly. A star marks what is adsorbed. Each fragment is alone in its cell on a clean face, where a film that grows is crowded and rough. Energies are electronic, with no zero-point energy unless they say so. The slab is Ir72, with its lowest 36 atoms held, in a cell of 1.09 nm² by 25 Å, with a dipole correction. Its k-mesh is 2×2 shifted for structures and 3×3 shifted for energies, which are extrapolated from a Gaussian smearing of 0.2 eV. Each energy had a search for lower electronic states. rev-vdW-DF2's also tested for a magnet, and the other methods have spin only where it found one. Free molecules and solids were relaxed in rev-vdW-DF2 too, in cells and meshes of their own, and each method has one cutoff for them and the slab. Atoms count as bonded within 1.22 times the sum of their covalent radii plus 0.1 Å, and hollows of different stacking aren't told apart. Wavenumbers are with the slab held still, so by the reduced mass the stretch of a bond to one of its atoms is too low, by up to about half where that atom is much the lighter.", "search": "The learned potential PET-MAD relaxed 112 starts, which were made by docking it at random sites. It then tried 96 changes to the lowest. Another learned potential relaxed 144 more starts. DFT relaxed 4 of the proposed structures.", "known_errors": ["Against 9 binding energies of H, O and small molecules on Ru, Rh and Ir, derived from measurements, the mean absolute error was 0.33 eV (29% of the mean size) in rev-vdW-DF2, 0.49 (43%) in r²SCAN+rVV10, 0.33 (29%) in optB88-vdW and 0.29 (25%) in RPBE. In rev-vdW-DF2, all of them were too strong. RPBE's error is mostly that of NH₃ and two alkanes, which it binds too weakly or not at all. In rev-vdW-DF2, 7 differences between them of over 0.2 eV (0.61 on average) were 25% off, and 100% had the right sign. So rev-vdW-DF2 missed our pass mark (0.2 eV and 25%, with differences under 50% off and 85% right in sign). Trends between faces are barely tested. No measured case had a halogen, a precursor or a large ligand, or was on Mo or a compound.", "A random 75 early fragments were searched again, about three times as hard and from another seed. In rev-vdW-DF2 that found a state over 0.1 eV lower (3% of a mean formation energy) in 6 of them, by at most 0.8 eV. The larger ones among them had had about 50 to 65 starts on PET-MAD, where later ones have 112."], "first_starts_that_became_something_else_on_PET-MAD": {"cyclo[C(CH3)(CHC(CH3)(O))OSi]*": 29, "cyclo[C(CH3)CHC(CH3)OSiO]*": 8, "acac* + Si*": 7, "[CH3][C]1[CH][C]2([CH3])[O][Si]2[O]1*": 2, "others": 4}, "formation_energy_eV": {"reaction": "5 CH4(g) + 2 H2O(g) + SiH4(g) → SiOC(CH3)(CHC(CH3)(O))* + 10.5 H2(g)", "rev-vdW-DF2": 0.51, "r²SCAN+rVV10": 0.54, "optB88-vdW": 0.64, "RPBE": 3.34, "range": "2.83 eV, 225% of their mean size (0.13 eV without RPBE)", "signs": "agree"}, "in_rev-vdW-DF2": {"bonded": "C to 1 Ir (×3); O to 1 Ir; Si to 5 Ir", "bonds_to_the_slab_Å": {"C5–Ir(s)": [2.24], "O6–Ir(s)": [2.01], "C7–Ir(s)": [2.23], "C9–Ir(s)": [2.16], "Si15–Ir(s)": [2.38, 2.4, 2.47, 2.48, 2.92]}, "own_bonds_Å": {"C1–C5": 1.5, "C5–O6": 1.35, "C5–C7": 1.45, "C7–C9": 1.51, "C9–C10": 1.53, "C9–O14": 1.45, "O14–Si15": 1.67}, "bader_charge_e": 0.46, "bader_charges_e": {"C1": 0.04, "C5": 0.53, "O6": -0.98, "C7": -0.09, "C9": 0.35, "C10": 0.02, "O14": -1.29, "Si15": 1.66}, "work_function_eV": {"clean": 5.53, "with_it": 4.98}, "d_band_centre_of_the_bonded_atoms_when_clean_eV": -2.05, "largest_move_of_a_slab_atom_Å": 0.16, "wavenumbers_cm-1": "108 111 129 156 198 210 232 250 261 264 299 311 335 364 434 455 503 586 593 769 788 852 858 910 972 993 1016 1022 1140 1146 1222 1333 1349 1353 1410 1413 1424 1429 2915 2928 2973 3001 3039 3053 3070", "poses_and_their_eV_above_it_on_the_structures_mesh": [["C to 1 Ir (×3); O to 1 Ir; Si to 5 Ir", 0.0], ["C to 1 Ir (×3); O to 2 Ir; Si to 5 Ir", 0.25]], "structure_Å": "C1 0.00 0.00 3.07; H2 0.68 0.79 2.71; H3 -1.01 0.41 3.16; H4 0.35 -0.33 4.07; C5 0.03 -1.18 2.14; O6 1.27 -1.68 1.93; C7 -1.14 -1.99 1.89; H8 -2.07 -1.67 2.37; C9 -1.09 -3.46 1.56; C10 -0.05 -4.30 2.31; H11 0.96 -3.89 2.28; H12 -0.38 -4.35 3.36; H13 -0.04 -5.33 1.91; O14 -2.35 -4.12 1.83; Si15 -2.78 -5.18 0.61; Ir(s) -0.78 -0.73 0.10; Ir(s) 1.53 -2.35 0.06; Ir(s) -0.94 -3.26 -0.59; Ir(s) -3.48 -4.04 -1.38; Ir(s) -1.33 -5.81 -1.32; Ir(s) -4.98 -5.87 0.01; Ir(s) -2.82 -7.59 0.04"}, "run_times": ["a search for a fragment's poses with the learned potential PET-MAD (87 atoms): 755 s on 16 vCPUs (AMD EPYC).", "relaxations with a learned potential, and not DFT (87 atoms): 38 s on one shared H100.", "rev-vdW-DF2 relaxation of a slab, 5 runs (72 to 87 atoms): 37 to 337 s each on 16 vCPUs (AMD EPYC, Intel Xeon).", "rev-vdW-DF2 single point on a slab, with a search for lower electronic states, 3 runs (72 to 87 atoms): 23 to 581 s each on 16 vCPUs (AMD EPYC, Intel Xeon).", "r²SCAN+rVV10 single point on a slab, with a search for lower electronic states, 2 runs (72 to 87 atoms): 120 to 307 s each on 16 vCPUs (AMD EPYC, Intel Xeon).", "optB88-vdW single point on a slab, with a search for lower electronic states, 2 runs (72 to 87 atoms): 48 to 59 s each on 16 vCPUs (AMD EPYC, Intel Xeon).", "RPBE single point on a slab, with a search for lower electronic states, 2 runs (72 to 87 atoms): 37 to 109 s each on 16 vCPUs (AMD EPYC, Intel Xeon).", "rev-vdW-DF2 force constants of an adsorbate by finite differences in the DFT code, 3 runs (87 atoms): 531 to 918 s each on 16 vCPUs (AMD EPYC, Intel Xeon)."]}